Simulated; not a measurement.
{"formula": "C15H23NO", "space_group": "C2", "property": "relaxed structure and formation energy", "method": {"name": "r²SCAN+rVV10", "program": "dft", "known_error": "On molecular and organic crystals with hydrogen in our tests, none with a Hubbard U, it put 14 formation energies 0.1 eV per atom below their measured enthalpies, and made volumes 5% too small, on average. Its competing phases and elements may have used any of our builds. Put on one zero, their energies agreed within 0.13 meV per atom in nine of ten, but about one magnetic run in fifty ended in another state."}, "notes": ["The hull is built from a list of measured and predicted phases of these elements, in the same method. Most of those were relaxed by a learned potential and then loosely by DFT, which in a few left the potential's cell as it was.", "The formation energy leaves out zero-point energy, which matters with so much hydrogen.", "The cohesive energy is relative to free atoms, and not to free molecules.", "An organic compound can lie far above the hull and still keep, since its bonds change only over high barriers.", "The groups are judged by their atoms' distances, and leave out bonds to metals.", "A label such as C1 counts that element's sites, in the structure's order.", "The formation energy is relative to graphite, H₂ molecules, O₂ molecules and N₂ molecules.", "Our list of phases has no other structure of this formula, so none was compared.", "In a crystal of molecules, the gap in r²SCAN+rVV10 was typically 35 to 45% narrower than by G₀W₀ in our tests."], "values": {"formation_energy_eV_per_atom": -0.132, "energy_above_hull_meV_per_atom": 131, "cohesive_energy_eV_per_atom": 4.56, "band_gap_eV": 4.11, "gap_is_direct": false, "least_direct_gap_eV": 4.14, "density_g_per_cm3": 1.16, "volume_Å3_per_atom": 8.33, "magnetic_order": "none", "covalent_groups_of_non_metals_per_formula_unit": {"C15H23NO": 1}, "dimensions_of_bonding": 0, "is_polar": true, "nearest_neighbours_Å": {"H–O": 0.97, "C–H": 1.08, "C–C": 1.39, "C–N": 1.45, "C–O": 1.45}, "neighbours": {"C1, C2, C3, C6 and C9": "3 H at 1.09 Å and 1 C at 1.52 to 1.53 Å", "C4": "1 N at 1.48 Å and 3 C at 1.53 Å", "C5, C7, C8, C11 and C14": "1 H at 1.08 to 1.09 Å and 2 C at 1.39 to 1.40 Å (C–C–C 120 to 121°)", "C10": "1 O at 1.45 Å and 3 C at 1.52 Å", "C12": "3 C (1 at 1.39, 1 at 1.40 and 1 at 1.49 Å)", "C13 and C15": "1 H at 1.09 Å, 1 N at 1.45 Å and 2 C at 1.49 to 1.52 Å", "H1, H2, H3, H4, H5, H6, H7, H8, H9, H10, H11, H12, H13, H14, H15, H16, H17, H18, H19, H20, H21 and H22": "1 C at 1.08 to 1.09 Å", "H23": "1 O at 0.97 Å, facing 1 O at 2.17 Å (O–H···O 162°)", "O": "1 H at 0.97 Å and 1 C at 1.45 Å", "N": "3 C (2 at 1.45 and 1 at 1.48 Å)"}, "lowest_mixture_of_other_formulas": [{"formula": "CH4", "space_group": "I-43m", "share_of_atoms": 0.562, "formation_energy_eV_per_atom": -0.258, "structure_is_from": "the Materials Project"}, {"formula": "C", "share_of_atoms": 0.263}, {"formula": "NH3·H2O", "space_group": "Pbca", "share_of_atoms": 0.175, "formation_energy_eV_per_atom": -0.675}], "energy_above_that_mixture_meV_per_atom": 131}, "structure": {"cell": {"a": 15.991, "b": 5.78, "c": 14.488, "beta": 95.82}, "sites": [["C", "4c", 0.0288, -0.0047, 0.2134], ["C", "4c", 0.065, 0.0478, 0.3847], ["C", "4c", 0.0784, 0.3778, 0.2758], ["C", "4c", 0.0871, 0.1159, 0.2884], ["C", "4c", 0.1022, 0.4572, 0.9253], ["C", "4c", 0.1091, 0.6279, 0.5954], ["C", "4c", 0.1323, 0.2437, 0.9584], ["C", "4c", 0.1472, 0.5849, 0.8658], ["C", "4c", 0.176, 0.2517, 0.6483], ["C", "4c", 0.1906, 0.4916, 0.6108], ["C", "4c", 0.2077, 0.1591, 0.9316], ["C", "4c", 0.2224, 0.5, 0.838], ["C", "4c", 0.2307, 0.1395, 0.2258], ["C", "4c", 0.2523, 0.2867, 0.8717], ["C", "4c", 0.2447, 0.1338, 0.3297], ["H", "4c", 0.0004, 0.0958, 0.3937], ["H", "4c", 0.0358, 0.0555, 0.7851], ["H", "4c", 0.0143, 0.4279, 0.2867], ["H", "4c", 0.0308, 0.8083, 0.2235], ["H", "4c", 0.0432, 0.5245, 0.9449], ["H", "4c", 0.0478, 0.034, 0.1447], ["H", "4c", 0.0719, 0.8611, 0.3947], ["H", "4c", 0.0609, 0.5259, 0.5551], ["H", "4c", 0.0867, 0.6744, 0.6616], ["H", "4c", 0.1069, 0.1358, 0.4378], ["H", "4c", 0.0973, 0.1428, 0.0046], ["H", "4c", 0.0887, 0.4309, 0.2054], ["H", "4c", 0.121, 0.4753, 0.3252], ["H", "4c", 0.1187, 0.787, 0.5573], ["H", "4c", 0.1239, 0.7518, 0.8405], ["H", "4c", 0.1408, 0.2587, 0.7088], ["H", "4c", 0.14, 0.1512, 0.5943], ["H", "4c", 0.1893, 0.7218, 0.1505], ["H", "4c", 0.2317, -0.006, 0.9578], ["H", "4c", 0.2134, 0.3111, 0.1989], ["H", "4c", 0.2336, 0.2992, 0.3623], ["H", "4c", 0.2357, 0.1652, 0.6684], ["H", "4c", 0.2507, 0.822, 0.4821], ["O", "4c", 0.2212, 0.4704, 0.5202], ["N", "4c", 0.1724, 0.0225, 0.2806]], "relaxed_in": "r²SCAN+rVV10", "before_relaxation": {"source": "a measured one from the Crystallography Open Database", "space_group": "C2", "cell": {"a": 16.412, "b": 5.944, "c": 14.762, "beta": 95.14}, "sites": [["C", "4c", 0.0392, 0, 0.2042], ["C", "4c", 0.0648, 0.0211, 0.3733], ["C", "4c", 0.0844, 0.3602, 0.2782], ["C", "4c", 0.092, 0.1049, 0.2839], ["C", "4c", 0.1008, 0.4905, 0.924], ["C", "4c", 0.1139, 0.5974, 0.5944], ["C", "4c", 0.1284, 0.2834, 0.9601], ["C", "4c", 0.1455, 0.6004, 0.8629], ["C", "4c", 0.1825, 0.2389, 0.6472], ["C", "4c", 0.1947, 0.4727, 0.6109], ["C", "4c", 0.1985, 0.193, 0.9346], ["C", "4c", 0.2167, 0.508, 0.836], ["C", "4c", 0.2357, 0.1355, 0.2286], ["C", "4c", 0.2429, 0.3046, 0.8722], ["C", "4c", 0.2447, 0.1178, 0.3306], ["H", "4c", 0.0075, 0.0575, 0.3766], ["H", "4c", 0.0162, 0.0571, 0.7966], ["H", "4c", 0.0288, 0.404, 0.2875], ["H", "4c", 0.0388, 0.8377, 0.2112], ["H", "4c", 0.0521, 0.554, 0.9414], ["H", "4c", 0.0616, 0.0385, 0.1476], ["H", "4c", 0.0721, 0.8594, 0.3773], ["H", "4c", 0.0766, 0.5105, 0.5535], ["H", "4c", 0.0903, 0.6183, 0.6518], ["H", "4c", 0.0973, 0.0929, 0.4233], ["H", "4c", 0.0984, 0.2074, 0.002], ["H", "4c", 0.0975, 0.4107, 0.2188], ["H", "4c", 0.1219, 0.4284, 0.3248], ["H", "4c", 0.1232, 0.743, 0.5675], ["H", "4c", 0.1272, 0.7401, 0.8391], ["H", "4c", 0.1517, 0.2475, 0.7003], ["H", "4c", 0.1526, 0.1485, 0.6007], ["H", "4c", 0.2086, 0.7402, 0.1453], ["H", "4c", 0.2172, 0.0544, 0.9591], ["H", "4c", 0.2166, 0.2847, 0.2057], ["H", "4c", 0.23, 0.2583, 0.3612], ["H", "4c", 0.2353, 0.1704, 0.6641], ["H", "4c", 0.2409, 0.8303, 0.4724], ["O", "4c", 0.2287, 0.4421, 0.5248], ["N", "4c", 0.1757, 0.014, 0.2781]]}}, "measured": ["Measured at 223 K: a = 16.412 Å, b = 5.944 Å, c = 14.762 Å and β = 95.14° (Bilke et al., Organic letters, 2005; COD 1506620). The relaxed volume is 7.1% smaller. In the measured cell, the relaxed fractional coordinates put every atom but H within 0.27 Å of its measured place, and every H within 0.44 Å. A measured place of H is often rough, above all where it was found with X-rays, which hardly see H and put it too near the atom that it is bonded to."], "notes_on_the_results": {"notes": ["DFT reaches this structure both by itself and after a learned potential has taken the relaxation's first steps. No distortion of lower symmetry was looked for, except any that an order of spins or orbitals brings, so the crystal may be unstable against one.", "Its volume ends 7% smaller than in the measured structure from which it began. The calculation leaves out thermal and zero-point expansion.", "The strongest bonds, judged by their lengths, form separate C₁₅H₂₃ON groups, and the shortest contact between those is H–O at 2.17 Å. Between atoms other than H it is O–O at 3.11 Å.", "No moments survive from a start with parallel spins.", "The band gap is indirect, from the zone-boundary point k = (1, 0, −0.5) to Γ. The least direct gap lies at Γ. Here k is in the reciprocal axes of the conventional cell."]}, "run_times": {"relaxation_and_ground_state": ["The learned potential PET-MAD, first guess at the structure, which DFT may not use (80 atoms): 57 s on 4 vCPUs (AMD EPYC).", "r²SCAN+rVV10 single point, 2 runs (80 atoms, 15 k-points, spin-polarised): 23 to 33 s each on 16 vCPUs (Intel Xeon).", "r²SCAN+rVV10 relaxation, 3 runs (80 atoms): from 39 s (12 k-points, 10 steps) to 45 s (80 k-points, 2 steps) on 16 vCPUs (Intel Xeon), summing to 2.1 min.", "r²SCAN+rVV10 single point with band energies, 2 runs (80 atoms, 16 k-points): 32 s (bands at 25 k-points) and 37 s (bands at 38 k-points) on 16 vCPUs (Intel Xeon).", "Together these used 71 vCPU-minutes."]}}